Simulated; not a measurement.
{"formula": "C13H13N3O3", "space_group": "P-1", "property": "band gap", "method": {"name": "HSE06, without phonons or spin–orbit coupling, but for the values that name the coupling", "program": "dft", "known_error": ""}, "notes": ["HSE06's band edges were sought on its k-mesh, at points where the ground state's bands lie at or near their edges, and where its own levels pointed to a narrower gap. So a place that symmetry doesn't fix is usually taken from those bands, and is only rough.", "Coordinates of k are in the reciprocal axes of the conventional cell."], "structure": {"cell": {"a": 7.871, "b": 8.094, "c": 10.227, "alpha": 67.89, "beta": 75.48, "gamma": 76.19}, "sites": [["C", "2i", 0.0053, 0.3249, 0.1635], ["C", "2i", 0.1318, 0.7812, 0.8035], ["C", "2i", 0.1568, 0.5181, 0.147], ["C", "2i", 0.2285, 0.1549, 0.0119], ["C", "2i", 0.2484, 0.1509, 0.4342], ["C", "2i", 0.2559, 0.4453, 0.5138], ["C", "2i", 0.2542, 0.0016, 0.3962], ["C", "2i", 0.2692, 0.4101, 0.0727], ["C", "2i", 0.2985, 0.729, 0.7412], ["C", "2i", 0.3955, 0.2397, 0.3873], ["C", "2i", 0.4058, 0.9382, 0.3128], ["C", "2i", 0.4484, 0.9737, 0.733], ["C", "2i", 0.4489, 0.8223, 0.6978], ["H", "2i", 0.0944, 0.9054, 0.8287], ["H", "2i", 0.1306, 0.1974, 0.5006], ["H", "2i", 0.1345, 0.489, 0.4683], ["H", "2i", 0.1392, 0.9335, 0.4325], ["H", "2i", 0.1559, 0.1955, 0.9237], ["H", "2i", 0.2046, 0.0225, 0.0878], ["H", "2i", 0.2344, 0.3393, 0.618], ["H", "2i", 0.2922, 0.5595, 0.5259], ["H", "2i", 0.3224, 0.6035, 0.7193], ["H", "2i", 0.33, 0.0216, 0.798], ["H", "2i", 0.3702, 0.1504, 0.9698], ["H", "2i", 0.4038, 0.4108, 0.0145], ["H", "2i", 0.4085, 0.8223, 0.283], ["O", "2i", 0.0869, 0.7586, 0.2261], ["O", "2i", 0.3518, 0.7063, 0.1037], ["O", "2i", 0.4018, 0.3859, 0.4182], ["N", "2i", 0.0048, 0.5339, 0.7975], ["N", "2i", 0.172, 0.2887, 0.0835], ["N", "2i", 0.2004, 0.6683, 0.1607]], "relaxed_in": "r²SCAN+rVV10", "starting_structure": "a measured one from the Crystallography Open Database"}, "values": {"band_gap_eV": 2.0, "gap_type": "indirect, but nearly direct", "valence_top_at": "zone-boundary point k = (0.5, 0.5, 0)", "conduction_bottom_at": "near k = (0.28, 0.43, 0.53)", "least_direct_gap_eV": 2.02, "least_direct_gap_at": "zone-boundary point k = (0.5, 0.5, 0)", "band_gap_with_spin_orbit_eV": 2.0}, "ground_state": {"method": "r²SCAN+rVV10", "program": "dft", "energy_above_hull_meV_per_atom": 325, "band_gap_eV": 1.38, "magnetic_order": "none"}, "notes_on_the_results": {"notes": ["Spin–orbit coupling doesn't change the gap in r²SCAN on this structure, and so is taken not to change HSE06's."]}, "run_times": {"this_property": ["HSE06 single point with band energies (64 atoms, 24 k-points, bands at 5 k-points): 60 s on 32 vCPUs (Intel Xeon).", "r²SCAN single point, 2 runs (64 atoms): 15 s (18 k-points) and 36 s (80 k-points) on 16 vCPUs (Intel Xeon).", "r²SCAN single point with band energies, 2 runs (64 atoms, 18 k-points): 22 s (bands at 38 k-points) and 56 s (bands at 95 k-points) on 16 vCPUs (Intel Xeon).", "r²SCAN+SOC single point with band energies (64 atoms, 18 k-points, with a search for the band edges over many further k-points): 52 s on 16 vCPUs (Intel Xeon).", "Together these used 80 vCPU-minutes.", "Of these, the runs added for a study of the band edges with spin–orbit coupling (methods run: r²SCAN, r²SCAN+SOC) used 48 vCPU-minutes.", "A calculation may also rest on runs that weren't added for it."]}}